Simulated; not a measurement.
{"step": "Al(CH3)2I* → Al(CH3)I* + CH3*", "face": "γ-TiAl(110)", "about": "Part of a network of reactions for the thermal atomic layer deposition of TiAl on itself. The slab was cut from the crystal at rev-vdW-DF2's lattice (a = 2.808, c = 4.064 Å), and is 8.4 Å thick, with its lowest 57% of atoms held and Al outermost. Its indices are those of the usual four-atom cell, whose a is √2 times that one. In rev-vdW-DF2 it had the lowest surface energy, by only 1 to 3%, of 8 endings of 5 low-index faces that aren't polar, each in its smallest cell, at chemical potentials midway between those of the film's equilibria with its two neighbouring solids. In rev-vdW-DF2's tests of this slab with Cl, CO and an adatom, a finer k-mesh than the energies' moved an energy of adsorption by up to 0.02 eV (1.3%), a wider cell (where the site was the same) by 0.02 eV (1.4%), and more held layers by 0.09 eV (6.0%), where the percentages are of those energies' mean size. The film is taken to be this form of the crystal, though it may grow in another, or be amorphous. The clean slab has no moment in rev-vdW-DF2, but r²SCAN+rVV10 has a magnetic state that is 5 meV an atom lower, which isn't used.", "method": "Plane-wave PAW DFT in our DFT code. rev-vdW-DF2 made the structures and vibrations, from starts that learned potentials proposed, and r²SCAN+rVV10, optB88-vdW and RPBE are single points on those structures. optB88-vdW is close kin to rev-vdW-DF2, so their agreement shows little, and RPBE has no dispersion, so it binds large fragments too weakly. A star marks what is adsorbed. Each fragment is alone in its cell on a clean face, where a film that grows is crowded and rough. Energies are electronic, with no zero-point energy unless they say so. The slab is Al48Ti36, with its lowest 48 atoms held, in a cell of 1.37 nm² by 25 Å, with a dipole correction. Its k-mesh is 2×2 shifted for structures and 3×3 for energies, which are extrapolated from a Gaussian smearing of 0.2 eV. Each energy had a search for lower electronic states. rev-vdW-DF2's also tested for a magnet, and the other methods have spin only where it found one. Wavenumbers are with the slab held still, so by the reduced mass the stretch of a bond to one of its atoms is too low, by up to about half where that atom is much the lighter. Reactants and products are each at their lowest found, and apart, from runs that aren't among those timed here. Free molecules and solids were relaxed in rev-vdW-DF2 too, in cells and meshes of their own, and each method has one cutoff for them and the slab. Atoms count as bonded within 1.22 times the sum of their covalent radii plus 0.1 Å, and hollows of different stacking aren't told apart.", "search": "The learned potential PET-MAD began 18 scans and 40 guesses with the bonds half made, and refined the lowest, which it also tried at 24 other places. Another learned potential climbed from 32 copies of the lowest tops. DFT tried 3 of the lowest paths, and a lower one may exist. Moves between sites and conformers are taken to be faster than the step. One calculator jumped between all these structures, which is the likely cause of any warning on its trajectory's energy.", "known_errors": ["Against 15 barriers of small molecules on Ru, Rh, Ir and NiAl, derived from measurements (three are those of functionals that match molecular beams, one of them RPBE), the mean absolute error was 0.41 eV (46% of the mean size) in rev-vdW-DF2, 0.50 (55%) in r²SCAN+rVV10, 0.35 (39%) in optB88-vdW and 0.16 (18%) in RPBE. On average rev-vdW-DF2 put the 7 from the gas 0.56 eV (77%) too low, the 5 splittings on the surface 0.29 eV (31%) too low and the 3 recombinations 0.28 eV (22%) too high. In rev-vdW-DF2, 29 differences between them of over 0.2 eV (0.87 on average) were 58% off, and 86% had the right sign. So rev-vdW-DF2 missed our pass mark (0.2 eV and 25%, with differences under 50% off and 85% right in sign). RPBE met it. Trends between faces are barely tested. No measured case had a halogen, a precursor or a large ligand, or was on Mo or a silicide.", "In all 26 whole reactions that were checked against tabulated enthalpies (of metal halides, carbonyls and RuO₄), all four methods put the way from the gaseous precursor to the film too far uphill, by a mean 1.6 to 1.9 eV a molecule (47% to 57% of the mean size). Their spread doesn't show this error, and how it's shared among the steps is unknown.", "A random 162 steps were searched again on PET-MAD alone, about three times as hard and from another seed. In rev-vdW-DF2 its top was over 0.1 eV lower (about 14% of a typical barrier) in 24, and that much higher in 11. Only 10 of the lower ones were converged saddles that lead to the products, and those were at most 0.5 eV lower.", "As a test of the program alone, VASP made r²SCAN+rVV10 single points on the same structures for 1099 steps of smaller fragments without spin. Its barriers differed from our DFT code's by a mean 0.004 eV (0.6% of their mean size), and by at most 0.03."], "outcome": "The top is a saddle that was converged on DFT's forces, with a negative curvature along its mode. DFT relaxations from its two sides gave the structures before and after it. Those could stop at 0.05 eV/Å, so either may be a shelf and no true minimum.", "top_above_the_free_molecule_eV": {"rev-vdW-DF2": -1.38, "r²SCAN+rVV10": -1.52, "optB88-vdW": -1.36, "RPBE": -0.52, "range": "1.00 eV, 84% of their mean size (0.16 eV without RPBE)", "signs": "agree"}, "rates": {"about": "By transition-state theory, at kT/h over the highest in free energy of the top and the two sides, with no tunnelling, diffusion or count of equivalent paths. Where two fragments meet, a constant is per site, and is to be multiplied by both coverages. The adsorbate's atoms vibrate harmonically on a rigid slab, with imaginary modes and those under 50 cm⁻¹ raised to that, which understates the entropy of what is loosely bound.", "°C": [200, 300, 400], "backward": {"rev-vdW-DF2_zero_point_change_to_the_top_eV": 0.0, "rev-vdW-DF2_prefactor_over_the_top_at_300_°C_per_s": "7.2e+11", "log10_rate_constant_per_s": {"rev-vdW-DF2": [11.4, 11.5, 11.5], "r²SCAN+rVV10": [12.0, 12.0, 11.9], "optB88-vdW": [11.2, 11.3, 11.4], "RPBE": [9.9, 10.2, 10.5], "range": [2.1, 1.8, 1.4], "range_without_RPBE": [0.8, 0.7, 0.5]}}}, "in_rev-vdW-DF2": {"apart": {"Al(CH3)I*": "Al to 4 Al and 1 Ti; I to 1 Al", "CH3*": "C to 1 Al"}, "along_the_path": {"before": {"eV_against_the_top_on_the_structures_mesh": -0.01, "parting_Al1–C6_Å": 2.25, "bonded": "Al to 3 Al and 1 Ti; C to 1 Al; I to 1 Al"}, "top": {"eV_against_the_top_on_the_structures_mesh": 0.0, "parting_Al1–C6_Å": 2.51, "bonded": "Al to 4 Al and 1 Ti; C to 1 Al; I to 1 Al"}, "after": {"eV_against_the_top_on_the_structures_mesh": -0.08, "parting_Al1–C6_Å": 3.17, "bonded": "Al to 4 Al and 1 Ti; C to 1 Al; I to 1 Al"}}, "at_the_top": {"bonds_to_the_slab_Å": {"Al1–Al(s)": [2.69, 2.91, 2.92, 3.05], "Al1–Ti(s)": [2.73], "C6–Al(s)": [2.09], "I10–Al(s)": [2.75]}, "own_bonds_Å": {"Al1–C2": 1.98, "Al1–C6": 2.51, "Al1–I10": 2.9}, "bader_charge_e": -1.13, "bader_charges_e": {"Al1": 1.1, "C2": -0.69, "C6": -0.83, "I10": -0.72}, "work_function_eV": {"clean": 4.29, "with_it": 4.52}, "d_band_centre_of_the_bonded_atoms_when_clean_eV": 1.13, "largest_move_of_a_slab_atom_Å": 0.28, "wavenumbers_cm-1": "80i 14 24 63 75 96 120 142 154 168 217 226 396 528 595 629 644 665 1170 1177 1381 1386 1388 1401 2907 2911 2970 2980 3007 3011", "structure_Å": "Al1 0.00 0.00 1.49; C2 0.10 1.33 2.96; H3 -0.77 2.01 2.91; H4 1.00 1.96 2.87; H5 0.09 0.86 3.95; C6 1.86 -1.45 2.35; H7 1.74 -0.63 3.08; H8 1.28 -2.32 2.70; H9 2.93 -1.72 2.43; I10 -1.97 -1.63 2.87; Ti(s) -0.12 0.07 -1.24; Al(s) -2.21 -1.33 0.15; Al(s) 1.98 -1.34 0.27; Al(s) -2.20 1.48 -0.03; Al(s) 1.97 1.49 -0.05"}}, "notes": ["Al(CH3)2I* has no energy, as it relaxed to Al(CH3)* + CH3* + I*.", "No barrier was sought between the gas and its adsorbed state."], "run_times": ["a search for a fragment's poses with the learned potential PET-MAD (94 atoms): 792 s on 16 vCPUs (AMD EPYC).", "a search for a step's saddles with the learned potential PET-MAD (94 atoms): 1,986 s on 16 vCPUs (AMD EPYC).", "rev-vdW-DF2 search for a saddle and its ends in our DFT code, with the learned potential PET-MAD choosing the steps, 2 runs (94 atoms): 312 to 437 s each on 16 vCPUs (AMD EPYC).", "rev-vdW-DF2 relaxation of a slab in our DFT code (84 atoms): 24 s on 16 vCPUs (AMD EPYC).", "rev-vdW-DF2 single point on a slab in our DFT code, with a search for lower electronic states, 3 runs (84 to 94 atoms): 22 to 419 s each on 16 vCPUs (AMD EPYC, Intel Xeon).", "r²SCAN+rVV10 single point on a slab in our DFT code, with a search for lower electronic states, 2 runs (84 to 94 atoms): 85 to 131 s each on 16 vCPUs (AMD EPYC).", "optB88-vdW single point on a slab in our DFT code, with a search for lower electronic states, 2 runs (84 to 94 atoms): 35 to 56 s each on 16 vCPUs (AMD EPYC).", "RPBE single point on a slab in our DFT code, with a search for lower electronic states, 2 runs (84 to 94 atoms): 26 to 38 s each on 16 vCPUs (AMD EPYC).", "searches for saddles and their ends with a learned potential, and not DFT (94 atoms): 37 s on one shared H100.", "rev-vdW-DF2 force constants of an adsorbate by finite differences in our DFT code, 2 runs (94 atoms): 403 to 443 s each on 16 vCPUs (AMD EPYC)."]}